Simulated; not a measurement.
{"formula": "TiNiPd2", "space_group": "P4/mmm", "property": "orbital make-up of the electronic states", "method": {"name": "r²SCAN, with Löwdin's projections of the states", "program": "our DFT code", "known_error": "In our tests on 61 crystals, our DFT code and VASP agreed within 0.05 eV on a centre and 1 point on a share nine times in ten, but another choice of orbitals often changes a share by 10 to 60% of itself, and typically moves a centre by 0.1 eV, or by 0.3 for an early metal's d and 0.7 for a metal's p."}, "notes": ["Our DFT code projects the states on free atoms' orbitals, made orthogonal by Löwdin's method, and our own script averages over energy, so counts and shares are approximate.", "A shell's centre is the mean energy of the middle 80% of its filled states, over all its element's atoms, and its marks are the means around their 10% and 90% points. Its count includes its share of the bonds, so a formally empty shell has one too.", "Energies are from the Fermi level, and states are counted down to −12 eV, or −17 for Ti 3d. A shell may have gaps between its marks, so its centre is a mean and needn't be a level. Weight in a distant band can pull a mark far out, and the centre too.", "Densities of states are of both spins, and are converged to about 5%, except beside narrow peaks and in dips. Those at the Fermi level are averaged over about 0.1 eV, so beside a steep edge they take in its tail.", "The rest of the states lies in shells that aren't named, such as most elements' outer s, or in no orbital, as between the atoms. Most metals' empty p shells aren't projected on, so their neighbours' counts and shares take in part of that weight."], "structure": {"cell": {"a": 3.821, "c": 3.749}, "sites": [["Ti", "1a", 0, 0, 0], ["Ni", "1c", 0.5, 0.5, 0], ["Pd", "2e", 0, 0.5, 0.5]], "relaxed_in": "r²SCAN", "starting_structure": "a calculated one from the Alexandria database"}, "values": {"filled_shells": {"Ti 3d": {"electrons_per_atom": 2.7, "centre_eV": -3.2, "lower_mark_eV": -5.7, "upper_mark_eV": -1.1}, "Ni 3d": {"electrons_per_atom": 8.9, "centre_eV": -2.1, "lower_mark_eV": -4.0, "upper_mark_eV": -1.2}, "Pd 4d": {"electrons_per_atom": 9.2, "centre_eV": -4.27, "lower_mark_eV": -5.8, "upper_mark_eV": -2.1}}, "states_at_the_fermi_level_per_eV_per_atom": 0.26, "mean_states_per_eV_per_atom_in_ranges_from_the_fermi_level": {"−1.5 to 0 eV": 0.64, "−0.3 to 0 eV": 0.1, "0 to 0.3 eV": 1.25, "0 to 1.5 eV": 1.45}, "shares_at_the_fermi_level_percent": {"Ti 3d": 65, "Ni 3d": 11, "Pd 4d": 10, "the rest": 15}, "states_at_the_fermi_level_per_eV_per_atom_of_its_element": {"Ti 3d": 0.66, "Ni 3d": 0.11, "Pd 4d": 0.05}}, "ground_state": {"method": "r²SCAN", "program": "our DFT code", "energy_above_hull_meV_per_atom": 51, "magnetic_order": "none"}, "notes_on_the_results": {"notes": ["Within 1.5 eV of the Fermi level the density of states, per eV and atom and averaged over about 0.1 eV, is highest (2.74) at +0.35 eV. It stays above half of that from +0.18 to +0.93 eV. Within 1.5 eV of the Fermi level it is lowest (0.048) at −0.30 eV."]}, "run_times": {"this_property": ["Our DFT code, r²SCAN single point with density of states (4 atoms, 810 k-points, 5,202-point k-mesh for the density of states): 27 s on 4 vCPUs (AMD EPYC)."]}}